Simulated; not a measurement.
{"material": "amorphous Mg₀.₅Zr₀.₅O₀.₉₁N₀.₃₉ on GaN", "family": "amorphous insulators on GaN and silicon carbide", "design": {"channel": "GaN", "host": "Zr", "guest": "Mg", "share": 0.5, "nitrogen": 0.3}, "what": "one periodic stack of amorphous Mg₀.₅Zr₀.₅O₀.₉₁N₀.₃₉ and GaN(0001), with two interfaces", "formula": "Ga120Mg26Zr26H18N142O54", "method": "Quenched from the melt with the learned potential PET-MAD, and partly relaxed in r²SCAN with the channel's inner planes held. The barriers use this stack's line-up, HSE06 edges for the channel, and dielectric-dependent PBE0 edges for the vibrating glass. The channel is two mirrored halves, whose backs are capped with hydrogen and face each other across a gap.", "check_against_measurements": {"summary": "Barriers for holes were compared with 18 photoemission values from three groups, mostly of simple oxides on GaN. A change of insulator within one group's values was 0.63 eV off, against 1.03 eV for predicting no change, but among the metal oxides alone it was hardly better than predicting no change. Barriers for electrons failed the same check (1.6 eV off, no better than no change), and oxynitrides, the interface's own dipole and the other properties are unchecked.", "properties": {"barrier for holes": {"bar": "missed, with an error in a change of 0.63 eV, where 0.5 was allowed and predicting no change gives 1.03", "least_change_taken_as_resolved": "0.65 eV"}}, "failed": {"barrier for electrons": "an error in a change of 1.63 eV, against a bar of 0.50 and 1.60 for predicting no change"}}, "known_limit": "Against 12 measured cases on GaN and SiC, ten of this method's conduction edges were within about 0.8 eV, as often high as low. MgO's was about 3 eV too low, and that of an oxide of Al and Ti 1.5 eV too high. So a change in the barrier for electrons between insulators was no better than predicting none.", "caveats": ["By our own rule, a cell is partly crystallised if its cations' strongest Bragg peak is over half a perfect crystal's. Glassy ones have 0.15 to 0.4 of it, and some lie between.", "The hybrid's gaps of these glasses can miss those of real films by about 2 eV either way. Silica's is 9.9 eV against a measured 8.9 (Afanas'ev and Stesmans, 2000), and MgO's barriers on GaN are 2.3 eV for holes and 0.1 for electrons, against a measured 1.2 and 2.8 (Supardan and colleagues, 2019)."], "why_null": "On GaN, this method put the conduction edge about 3 eV too low for MgO, and 1.5 eV too high for an oxide of Al and Ti, so it gives no barrier for electrons for insulators like those.", "against_photoemission": "This very pair wasn't compared. In the check's MgO on GaN, the insulator's conduction edge over the channel's valence edge is 2.91 eV below one group's measured value, and the barrier for holes is 1.12 eV above one group's measured value. In the check's ZrO₂ on GaN, the insulator's conduction edge over the channel's valence edge is 0.32 eV below one group's measured value, and the barrier for holes is 0.75 eV above one group's measured value. Nitrogen moves the valence edge, and this design may miss by another amount.", "quench_ps": 13.8, "partly_crystallised": false, "strongest_bragg_peak_of_the_cations": 0.315, "barriers_ev": {"electrons": null, "holes": -0.196}, "r2scan_gap_at_one_k_point_ev": 1.1, "largest_force_left_ev_angstrom": 0.123, "structure_from_learned_potential": {"lattice_angstrom": [[9.567, 5.524, 0.0], [-9.567, 5.524, 0.0], [0.0, 0.0, 46.985]], "sites_fractional": [["Ga", 0.0042, 0.5037, 0.5949], ["Ga", 0.1761, 0.8381, 0.5997], ["Ga", 0.0044, 0.0011, 0.5898], ["Ga", 0.1682, 0.3357, 0.5971], ["Ga", 0.3367, 0.6648, 0.5974], ["Ga", 0.3353, 0.1649, 0.5971], ["Ga", 0.5003, 0.4964, 0.6001], ["Ga", 0.666, 0.8318, 0.5894], ["Ga", 0.5068, 0.9988, 0.5953], ["Ga", 0.6674, 0.3345, 0.5981], ["Ga", 0.8386, 0.665, 0.5986], ["Ga", 0.8374, 0.1743, 0.5973], ["N", 0.1734, 0.672, 0.5834], ["N", 0.339, 0.0009, 0.5836], ["N", 0.169, 0.1683, 0.5827], ["N", 0.3375, 0.4996, 0.5837], ["N", 0.5006, 0.8303, 0.5813], ["N", 0.5001, 0.333, 0.5838], ["N", 0.6707, 0.6655, 0.5848], ["N", 0.8353, 0.0022, 0.5844], ["N", 0.6705, 0.1695, 0.5829], ["N", 0.8344, 0.5005, 0.5832], ["N", 0.004, 0.833, 0.5844], ["N", 0.0031, 0.3353, 0.5827], ["Ga", 0.1681, 0.6678, 0.542], ["Ga", 0.3336, 0.0, 0.542], ["Ga", 0.1695, 0.1694, 0.5409], ["Ga", 0.3345, 0.5003, 0.5423], ["Ga", 0.4977, 0.8326, 0.5402], ["Ga", 0.5003, 0.3334, 0.5423], ["Ga", 0.6665, 0.6633, 0.5417], ["Ga", 0.8337, 0.0022, 0.5403], ["Ga", 0.667, 0.1679, 0.5418], ["Ga", 0.8329, 0.4991, 0.5418], ["Ga", 0.0008, 0.8307, 0.5416], ["Ga", 0.0008, 0.334, 0.5415], ["N", 0.0, 0.5, 0.5283], ["N", 0.1667, 0.8333, 0.5283], ["N", 0.0, 0.0, 0.5283], ["N", 0.1667, 0.3333, 0.5283], ["N", 0.3333, 0.6667, 0.5283], ["N", 0.3333, 0.1667, 0.5283], ["N", 0.5, 0.5, 0.5283], ["N", 0.6667, 0.8333, 0.5283], ["N", 0.5, 0.0, 0.5283], ["N", 0.6667, 0.3333, 0.5283], ["N", 0.8333, 0.6667, 0.5283], ["N", 0.8333, 0.1667, 0.5283], ["Ga", 0.0, 0.5, 0.4866], ["Ga", 0.1667, 0.8333, 0.4866], ["Ga", 0.0, 0.0, 0.4866], ["Ga", 0.1667, 0.3333, 0.4866], ["Ga", 0.3333, 0.6667, 0.4866], ["Ga", 0.3333, 0.1667, 0.4866], ["Ga", 0.5, 0.5, 0.4866], ["Ga", 0.6667, 0.8333, 0.4866], ["Ga", 0.5, 0.0, 0.4866], ["Ga", 0.6667, 0.3333, 0.4866], ["Ga", 0.8333, 0.6667, 0.4866], ["Ga", 0.8333, 0.1667, 0.4866], ["N", 0.1667, 0.6667, 0.473], ["N", 0.3333, 1.0, 0.473], ["N", 0.1667, 0.1667, 0.473], ["N", 0.3333, 0.5, 0.473], ["N", 0.5, 0.8333, 0.473], ["N", 0.5, 0.3333, 0.473], ["N", 0.6667, 0.6667, 0.473], ["N", 0.8333, 1.0, 0.473], ["N", 0.6667, 0.1667, 0.473], ["N", 0.8333, 0.5, 0.473], ["N", 0.0, 0.8333, 0.473], ["N", 1.0, 0.3333, 0.473], ["Ga", 0.1667, 0.6667, 0.4313], ["Ga", 0.3333, 1.0, 0.4313], ["Ga", 0.1667, 0.1667, 0.4313], ["Ga", 0.3333, 0.5, 0.4313], ["Ga", 0.5, 0.8333, 0.4313], ["Ga", 0.5, 0.3333, 0.4313], ["Ga", 0.6667, 0.6667, 0.4313], ["Ga", 0.8333, 1.0, 0.4313], ["Ga", 0.6667, 0.1667, 0.4313], ["Ga", 0.8333, 0.5, 0.4313], ["Ga", 0.0, 0.8333, 0.4313], ["Ga", 1.0, 0.3333, 0.4313], ["N", 0.0, 0.5, 0.4177], ["N", 0.1667, 0.8333, 0.4177], ["N", 0.0, 0.0, 0.4177], ["N", 0.1667, 0.3333, 0.4177], ["N", 0.3333, 0.6667, 0.4177], ["N", 0.3333, 0.1667, 0.4177], ["N", 0.5, 0.5, 0.4177], ["N", 0.6667, 0.8333, 0.4177], ["N", 0.5, 0.0, 0.4177], ["N", 0.6667, 0.3333, 0.4177], ["N", 0.8333, 0.6667, 0.4177], ["N", 0.8333, 0.1667, 0.4177], ["Ga", 0.0, 0.5, 0.3761], ["Ga", 0.1667, 0.8333, 0.3761], ["Ga", 0.0, 0.0, 0.3761], ["Ga", 0.1667, 0.3333, 0.3761], ["Ga", 0.3333, 0.6667, 0.3761], ["Ga", 0.3333, 0.1667, 0.3761], ["Ga", 0.5, 0.5, 0.3761], ["Ga", 0.6667, 0.8333, 0.3761], ["Ga", 0.5, 0.0, 0.3761], ["Ga", 0.6667, 0.3333, 0.3761], ["Ga", 0.8333, 0.6667, 0.3761], ["Ga", 0.8333, 0.1667, 0.3761], ["N", 0.1667, 0.6667, 0.3624], ["N", 0.3333, 1.0, 0.3624], ["N", 0.1667, 0.1667, 0.3624], ["N", 0.3333, 0.5, 0.3624], ["N", 0.5, 0.8333, 0.3624], ["N", 0.5, 0.3333, 0.3624], ["N", 0.6667, 0.6667, 0.3624], ["N", 0.8333, 1.0, 0.3624], ["N", 0.6667, 0.1667, 0.3624], ["N", 0.8333, 0.5, 0.3624], ["N", 0.0, 0.8333, 0.3624], ["N", 1.0, 0.3333, 0.3624], ["H", 0.3333, 1.0, 0.3407], ["H", 0.1667, 0.1667, 0.3407], ["H", 0.3333, 0.5, 0.3407], ["H", 0.5, 0.8333, 0.3407], ["H", 0.6667, 0.6667, 0.3407], ["H", 0.6667, 0.1667, 0.3407], ["H", 0.8333, 0.5, 0.3407], ["H", 0.0, 0.8333, 0.3407], ["H", 1.0, 0.3333, 0.3407], ["Ga", 0.996, 0.4997, 0.0014], ["Ga", 0.1615, 0.8332, 0.999], ["Ga", 0.998, 0.9977, 0.997], ["Ga", 0.1654, 0.331, 0.0002], ["Ga", 0.3339, 0.6709, 0.0021], ["Ga", 0.3314, 0.1682, 0.9994], ["Ga", 0.4979, 0.5004, 0.0001], ["Ga", 0.6661, 0.8383, 0.0007], ["Ga", 0.4977, 0.9984, 0.9988], ["Ga", 0.6649, 0.3345, 0.0005], ["Ga", 0.8307, 0.6683, 0.9992], ["Ga", 0.8338, 0.1683, 0.0006], ["N", 0.1651, 0.6688, 0.0138], ["N", 0.3314, 0.9999, 0.0122], ["N", 0.1653, 0.1646, 0.0135], ["N", 0.3323, 0.5017, 0.0138], ["N", 0.4994, 0.8365, 0.0142], ["N", 0.4974, 0.3335, 0.0134], ["N", 0.6647, 0.6689, 0.0132], ["N", 0.8335, 0.002, 0.0137], ["N", 0.6638, 0.1658, 0.013], ["N", 0.8293, 0.5014, 0.0139], ["N", 0.9969, 0.8315, 0.0135], ["N", 0.9991, 0.3336, 0.0143], ["Ga", 0.1664, 0.6675, 0.0554], ["Ga", 0.333, 0.9999, 0.0546], ["Ga", 0.1661, 0.1657, 0.0548], ["Ga", 0.3332, 0.4998, 0.0554], ["Ga", 0.5004, 0.8343, 0.0557], ["Ga", 0.4994, 0.3332, 0.0552], ["Ga", 0.6669, 0.667, 0.055], ["Ga", 0.8344, 0.0005, 0.055], ["Ga", 0.6663, 0.1663, 0.055], ["Ga", 0.8327, 0.5007, 0.0554], ["Ga", 0.9996, 0.8334, 0.0548], ["Ga", 0.0001, 0.3331, 0.0556], ["N", 0.0, 0.5, 0.0689], ["N", 0.1667, 0.8333, 0.0689], ["N", 0.0, 0.0, 0.0689], ["N", 0.1667, 0.3333, 0.0689], ["N", 0.3333, 0.6667, 0.0689], ["N", 0.3333, 0.1667, 0.0689], ["N", 0.5, 0.5, 0.0689], ["N", 0.6667, 0.8333, 0.0689], ["N", 0.5, 0.0, 0.0689], ["N", 0.6667, 0.3333, 0.0689], ["N", 0.8333, 0.6667, 0.0689], ["N", 0.8333, 0.1667, 0.0689], ["Ga", 0.0, 0.5, 0.1106], ["Ga", 0.1667, 0.8333, 0.1106], ["Ga", 0.0, 0.0, 0.1106], ["Ga", 0.1667, 0.3333, 0.1106], ["Ga", 0.3333, 0.6667, 0.1106], ["Ga", 0.3333, 0.1667, 0.1106], ["Ga", 0.5, 0.5, 0.1106], ["Ga", 0.6667, 0.8333, 0.1106], ["Ga", 0.5, 0.0, 0.1106], ["Ga", 0.6667, 0.3333, 0.1106], ["Ga", 0.8333, 0.6667, 0.1106], ["Ga", 0.8333, 0.1667, 0.1106], ["N", 0.1667, 0.6667, 0.1242], ["N", 0.3333, 1.0, 0.1242], ["N", 0.1667, 0.1667, 0.1242], ["N", 0.3333, 0.5, 0.1242], ["N", 0.5, 0.8333, 0.1242], ["N", 0.5, 0.3333, 0.1242], ["N", 0.6667, 0.6667, 0.1242], ["N", 0.8333, 1.0, 0.1242], ["N", 0.6667, 0.1667, 0.1242], ["N", 0.8333, 0.5, 0.1242], ["N", 0.0, 0.8333, 0.1242], ["N", 1.0, 0.3333, 0.1242], ["Ga", 0.1667, 0.6667, 0.1658], ["Ga", 0.3333, 1.0, 0.1658], ["Ga", 0.1667, 0.1667, 0.1658], ["Ga", 0.3333, 0.5, 0.1658], ["Ga", 0.5, 0.8333, 0.1658], ["Ga", 0.5, 0.3333, 0.1658], ["Ga", 0.6667, 0.6667, 0.1658], ["Ga", 0.8333, 1.0, 0.1658], ["Ga", 0.6667, 0.1667, 0.1658], ["Ga", 0.8333, 0.5, 0.1658], ["Ga", 0.0, 0.8333, 0.1658], ["Ga", 1.0, 0.3333, 0.1658], ["N", 0.0, 0.5, 0.1795], ["N", 0.1667, 0.8333, 0.1795], ["N", 0.0, 0.0, 0.1795], ["N", 0.1667, 0.3333, 0.1795], ["N", 0.3333, 0.6667, 0.1795], ["N", 0.3333, 0.1667, 0.1795], ["N", 0.5, 0.5, 0.1795], ["N", 0.6667, 0.8333, 0.1795], ["N", 0.5, 0.0, 0.1795], ["N", 0.6667, 0.3333, 0.1795], ["N", 0.8333, 0.6667, 0.1795], ["N", 0.8333, 0.1667, 0.1795], ["Ga", 0.0, 0.5, 0.2211], ["Ga", 0.1667, 0.8333, 0.2211], ["Ga", 0.0, 0.0, 0.2211], ["Ga", 0.1667, 0.3333, 0.2211], ["Ga", 0.3333, 0.6667, 0.2211], ["Ga", 0.3333, 0.1667, 0.2211], ["Ga", 0.5, 0.5, 0.2211], ["Ga", 0.6667, 0.8333, 0.2211], ["Ga", 0.5, 0.0, 0.2211], ["Ga", 0.6667, 0.3333, 0.2211], ["Ga", 0.8333, 0.6667, 0.2211], ["Ga", 0.8333, 0.1667, 0.2211], ["N", 0.1667, 0.6667, 0.2347], ["N", 0.3333, 1.0, 0.2347], ["N", 0.1667, 0.1667, 0.2347], ["N", 0.3333, 0.5, 0.2347], ["N", 0.5, 0.8333, 0.2347], ["N", 0.5, 0.3333, 0.2347], ["N", 0.6667, 0.6667, 0.2347], ["N", 0.8333, 1.0, 0.2347], ["N", 0.6667, 0.1667, 0.2347], ["N", 0.8333, 0.5, 0.2347], ["N", 0.0, 0.8333, 0.2347], ["N", 1.0, 0.3333, 0.2347], ["H", 0.3333, 1.0, 0.2564], ["H", 0.1667, 0.1667, 0.2564], ["H", 0.3333, 0.5, 0.2564], ["H", 0.5, 0.8333, 0.2564], ["H", 0.6667, 0.6667, 0.2564], ["H", 0.6667, 0.1667, 0.2564], ["H", 0.8333, 0.5, 0.2564], ["H", 0.0, 0.8333, 0.2564], ["H", 1.0, 0.3333, 0.2564], ["Zr", 0.1743, 0.1324, 0.7237], ["O", 0.6507, 0.1812, 0.9126], ["O", 0.9719, 0.5881, 0.7966], ["Mg", 0.3152, 0.8365, 0.9389], ["O", 0.0894, 0.9543, 0.6962], ["O", 0.1871, 0.4682, 0.7477], ["N", 0.4524, 0.4536, 0.8046], ["O", 0.8448, 0.1932, 0.6363], ["O", 0.6543, 0.8434, 0.9609], ["Zr", 0.9045, 0.434, 0.7155], ["O", 0.0091, 0.3573, 0.9146], ["O", 0.9897, 0.1368, 0.728], ["Zr", 0.9399, 0.1925, 0.8209], ["Mg", 0.7318, 0.1883, 0.7819], ["Zr", 0.1103, 0.8208, 0.7301], ["Mg", 0.4874, 0.5648, 0.8877], ["O", 0.8245, 0.2822, 0.8174], ["N", 0.6633, 0.332, 0.6383], ["O", 0.5598, 0.8211, 0.8031], ["Mg", 0.5078, 0.0282, 0.8851], ["Mg", 0.0179, 0.353, 0.6532], ["Zr", 0.1496, 0.6341, 0.7772], ["Zr", 0.2571, 0.0197, 0.6689], ["N", 0.5032, 0.3914, 0.9039], ["N", 0.8416, 0.0688, 0.7851], ["O", 0.6607, 0.3329, 0.9605], ["Zr", 0.2491, 0.622, 0.7136], ["O", 0.8074, 0.4841, 0.9132], ["O", 0.3769, 0.6871, 0.6356], ["O", 0.8226, 0.6667, 0.9586], ["O", 0.6489, 0.714, 0.9119], ["N", 0.188, 0.8306, 0.771], ["N", 0.1871, 0.8488, 0.6397], ["Mg", 0.8117, 0.8332, 0.9433], ["N", 0.1391, 0.2954, 0.7973], ["O", 0.4359, 0.1624, 0.7897], ["N", 0.0679, 0.6132, 0.7352], ["Zr", 0.1669, 0.7767, 0.8742], ["O", 0.1124, 0.0401, 0.7651], ["Mg", 0.7221, 0.72, 0.7272], ["O", 0.5388, 0.5814, 0.745], ["N", 0.1723, 0.3357, 0.96], ["O", 0.1919, 0.7699, 0.6916], ["O", 0.4953, 0.9921, 0.9581], ["O", 0.372, 0.7126, 0.7505], ["O", 0.5453, 0.9798, 0.6325], ["O", 0.866, 0.5651, 0.6888], ["Mg", 0.676, 0.0138, 0.941], ["O", 0.8312, 0.1741, 0.9601], ["Zr", 0.6384, 0.352, 0.8823], ["Mg", 0.3132, 0.3222, 0.653], ["N", 0.6889, 0.448, 0.8413], ["Mg", 0.5011, 0.6685, 0.9439], ["N", 0.7468, 0.2057, 0.6953], ["Zr", 0.1253, 0.479, 0.8798], ["N", 0.9894, 0.4967, 0.9612], ["O", 0.5794, 0.0504, 0.7507], ["Zr", 0.4796, 0.6404, 0.667], ["Zr", 0.268, 0.1938, 0.7882], ["O", 0.3285, 0.5145, 0.9162], ["O", 0.6311, 0.6257, 0.6906], ["N", 0.179, 0.1674, 0.9065], ["Zr", 0.6609, 0.1623, 0.6552], ["Zr", 0.1693, 0.5057, 0.9446], ["O", 0.451, 0.0522, 0.6758], ["O", 0.8566, 0.0081, 0.8482], ["Mg", 0.5217, 0.1477, 0.7134], ["O", 0.4296, 0.7645, 0.6901], ["Zr", 0.3251, 0.3286, 0.9322], ["Mg", 0.5033, 0.1611, 0.9421], ["Zr", 0.4354, 0.75, 0.8381], ["Mg", 0.758, 0.8979, 0.8121], ["Mg", 0.9873, 0.6607, 0.9428], ["N", 0.319, 0.3095, 0.7481], ["N", 0.5094, 0.4983, 0.6404], ["O", 0.1555, 0.8324, 0.9585], ["O", 0.3324, 0.5589, 0.8609], ["O", 0.5006, 0.5018, 0.9603], ["N", 0.992, 0.9893, 0.9578], ["Zr", 0.8335, 0.3423, 0.9361], ["Mg", 0.3816, 0.8502, 0.6579], ["O", 0.8528, 0.6527, 0.6381], ["O", 0.112, 0.9189, 0.8673], ["O", 0.6129, 0.691, 0.8519], ["N", 0.4907, 0.1716, 0.864], ["O", 0.0233, 0.516, 0.634], ["Zr", 0.4548, 0.4212, 0.7157], ["Mg", 0.0376, 0.2831, 0.7597], ["O", 0.3375, 0.4929, 0.6922], ["O", 0.3141, 0.0381, 0.7273], ["N", 0.0396, 0.5756, 0.8603], ["O", 0.1771, 0.6683, 0.912], ["Mg", 0.8866, 0.4759, 0.8302], ["N", 0.2806, 0.2064, 0.8356], ["Zr", 0.6821, 0.4934, 0.6631], ["O", 0.297, 0.1515, 0.6355], ["Mg", 0.968, 0.7559, 0.7853], ["O", 0.914, 0.7851, 0.7441], ["O", 0.5861, 0.3571, 0.7021], ["O", 0.2991, 0.2306, 0.6895], ["Mg", 0.3816, 0.0019, 0.765], ["O", 0.3415, 0.1719, 0.9582], ["O", 0.0627, 0.4703, 0.6883], ["Mg", 0.5626, 0.8589, 0.761], ["Zr", 0.2619, 0.3834, 0.8327], ["Zr", 0.2823, 0.1133, 0.8745], ["O", 0.3404, 0.6844, 0.9613], ["Zr", 0.6465, 0.5831, 0.8213], ["Mg", 0.166, 0.0085, 0.9407], ["Zr", 0.7794, 0.1073, 0.7281], ["N", 0.8626, 0.2975, 0.7486], ["O", 0.8377, 0.0219, 0.91], ["O", 0.1617, 0.3309, 0.6357], ["Mg", 0.4989, 0.2604, 0.8263], ["Mg", 0.0035, 0.129, 0.8816], ["Mg", 0.9944, 0.1575, 0.9414], ["Zr", 0.0331, 0.6616, 0.66], ["Mg", 0.6613, 0.5029, 0.9394], ["O", 0.7207, 0.8929, 0.7353], ["Mg", 0.9052, 0.9621, 0.7579], ["Zr", 0.3656, 0.5197, 0.7713], ["N", 0.0736, 0.3034, 0.8563], ["Zr", 0.7143, 0.8702, 0.8806], ["O", 0.2869, 0.5938, 0.8046], ["O", 0.3092, 0.826, 0.8441], ["O", 0.3228, 0.9672, 0.9062], ["O", 0.8036, 0.7533, 0.8011], ["N", 0.5452, 0.8761, 0.8749]]}, "structure_after_r2scan": {"lattice_angstrom": [[9.567, 5.524, 0.0], [-9.567, 5.524, 0.0], [0.0, 0.0, 46.985]], "sites_fractional": [["Ga", 0.0031, 0.5027, 0.5954], ["Ga", 0.175, 0.8367, 0.6004], ["Ga", 0.0043, 0.0003, 0.5906], ["Ga", 0.1666, 0.3341, 0.5975], ["Ga", 0.3353, 0.6632, 0.5978], ["Ga", 0.3342, 0.1631, 0.5978], ["Ga", 0.4983, 0.4947, 0.6008], ["Ga", 0.6644, 0.831, 0.5904], ["Ga", 0.5061, 0.9969, 0.5959], ["Ga", 0.6661, 0.3335, 0.599], ["Ga", 0.8371, 0.6636, 0.5991], ["Ga", 0.8364, 0.1732, 0.5978], ["N", 0.1722, 0.6706, 0.5836], ["N", 0.3385, 0.9998, 0.5839], ["N", 0.1685, 0.1673, 0.5828], ["N", 0.336, 0.4981, 0.5838], ["N", 0.4993, 0.8287, 0.5813], ["N", 0.4989, 0.3314, 0.584], ["N", 0.6696, 0.6649, 0.5851], ["N", 0.8347, 0.0013, 0.5844], ["N", 0.6697, 0.1682, 0.5832], ["N", 0.8335, 0.4995, 0.5833], ["N", 0.0027, 0.8318, 0.5845], ["N", 0.0019, 0.3343, 0.5828], ["Ga", 0.1681, 0.6678, 0.5424], ["Ga", 0.3337, 0.0001, 0.5425], ["Ga", 0.1694, 0.1693, 0.5412], ["Ga", 0.3343, 0.5002, 0.5427], ["Ga", 0.4977, 0.8325, 0.5405], ["Ga", 0.5002, 0.3332, 0.5428], ["Ga", 0.6665, 0.6634, 0.5422], ["Ga", 0.8335, 0.002, 0.5409], ["Ga", 0.6669, 0.168, 0.5422], ["Ga", 0.8328, 0.4989, 0.5422], ["Ga", 0.0007, 0.8307, 0.542], ["Ga", 0.0008, 0.3341, 0.5418], ["N", 0.0, 0.5, 0.5283], ["N", 0.1667, 0.8333, 0.5283], ["N", 0.0, 0.0, 0.5283], ["N", 0.1667, 0.3333, 0.5283], ["N", 0.3333, 0.6667, 0.5283], ["N", 0.3333, 0.1667, 0.5283], ["N", 0.5, 0.5, 0.5283], ["N", 0.6667, 0.8333, 0.5283], ["N", 0.5, 0.0, 0.5283], ["N", 0.6667, 0.3333, 0.5283], ["N", 0.8333, 0.6667, 0.5283], ["N", 0.8333, 0.1667, 0.5283], ["Ga", 0.0, 0.5, 0.4866], ["Ga", 0.1667, 0.8333, 0.4866], ["Ga", 0.0, 0.0, 0.4866], ["Ga", 0.1667, 0.3333, 0.4866], ["Ga", 0.3333, 0.6667, 0.4866], ["Ga", 0.3333, 0.1667, 0.4866], ["Ga", 0.5, 0.5, 0.4866], ["Ga", 0.6667, 0.8333, 0.4866], ["Ga", 0.5, 0.0, 0.4866], ["Ga", 0.6667, 0.3333, 0.4866], ["Ga", 0.8333, 0.6667, 0.4866], ["Ga", 0.8333, 0.1667, 0.4866], ["N", 0.1667, 0.6667, 0.473], ["N", 0.3333, 1.0, 0.473], ["N", 0.1667, 0.1667, 0.473], ["N", 0.3333, 0.5, 0.473], ["N", 0.5, 0.8333, 0.473], ["N", 0.5, 0.3333, 0.473], ["N", 0.6667, 0.6667, 0.473], ["N", 0.8333, 1.0, 0.473], ["N", 0.6667, 0.1667, 0.473], ["N", 0.8333, 0.5, 0.473], ["N", 0.0, 0.8333, 0.473], ["N", 1.0, 0.3333, 0.473], ["Ga", 0.1667, 0.6667, 0.4313], ["Ga", 0.3333, 1.0, 0.4313], ["Ga", 0.1667, 0.1667, 0.4313], ["Ga", 0.3333, 0.5, 0.4313], ["Ga", 0.5, 0.8333, 0.4313], ["Ga", 0.5, 0.3333, 0.4313], ["Ga", 0.6667, 0.6667, 0.4313], ["Ga", 0.8333, 1.0, 0.4313], ["Ga", 0.6667, 0.1667, 0.4313], ["Ga", 0.8333, 0.5, 0.4313], ["Ga", 0.0, 0.8333, 0.4313], ["Ga", 1.0, 0.3333, 0.4313], ["N", 0.0, 0.5, 0.4177], ["N", 0.1667, 0.8333, 0.4177], ["N", 0.0, 0.0, 0.4177], ["N", 0.1667, 0.3333, 0.4177], ["N", 0.3333, 0.6667, 0.4177], ["N", 0.3333, 0.1667, 0.4177], ["N", 0.5, 0.5, 0.4177], ["N", 0.6667, 0.8333, 0.4177], ["N", 0.5, 0.0, 0.4177], ["N", 0.6667, 0.3333, 0.4177], ["N", 0.8333, 0.6667, 0.4177], ["N", 0.8333, 0.1667, 0.4177], ["Ga", 0.0, 0.5, 0.3761], ["Ga", 0.1667, 0.8333, 0.3761], ["Ga", 0.0, 0.0, 0.3761], ["Ga", 0.1667, 0.3333, 0.3761], ["Ga", 0.3333, 0.6667, 0.3761], ["Ga", 0.3333, 0.1667, 0.3761], ["Ga", 0.5, 0.5, 0.3761], ["Ga", 0.6667, 0.8333, 0.3761], ["Ga", 0.5, 0.0, 0.3761], ["Ga", 0.6667, 0.3333, 0.3761], ["Ga", 0.8333, 0.6667, 0.3761], ["Ga", 0.8333, 0.1667, 0.3761], ["N", 0.1667, 0.6667, 0.3624], ["N", 0.3333, 1.0, 0.3624], ["N", 0.1667, 0.1667, 0.3624], ["N", 0.3333, 0.5, 0.3624], ["N", 0.5, 0.8333, 0.3624], ["N", 0.5, 0.3333, 0.3624], ["N", 0.6667, 0.6667, 0.3624], ["N", 0.8333, 1.0, 0.3624], ["N", 0.6667, 0.1667, 0.3624], ["N", 0.8333, 0.5, 0.3624], ["N", 0.0, 0.8333, 0.3624], ["N", 1.0, 0.3333, 0.3624], ["H", 0.3333, 1.0, 0.3407], ["H", 0.1667, 0.1667, 0.3407], ["H", 0.3333, 0.5, 0.3407], ["H", 0.5, 0.8333, 0.3407], ["H", 0.6667, 0.6667, 0.3407], ["H", 0.6667, 0.1667, 0.3407], ["H", 0.8333, 0.5, 0.3407], ["H", 0.0, 0.8333, 0.3407], ["H", 1.0, 0.3333, 0.3407], ["Ga", 0.9955, 0.4988, 0.0012], ["Ga", 0.1611, 0.8328, 0.9991], ["Ga", 0.9979, 0.9969, 0.9972], ["Ga", 0.1654, 0.3309, 0.0003], ["Ga", 0.3337, 0.6707, 0.0021], ["Ga", 0.3312, 0.168, 0.9993], ["Ga", 0.4981, 0.5005, 0.0001], ["Ga", 0.6657, 0.8377, 0.0005], ["Ga", 0.4976, 0.9982, 0.9989], ["Ga", 0.6643, 0.3341, 0.0004], ["Ga", 0.8305, 0.6683, 0.999], ["Ga", 0.8333, 0.1678, 0.0006], ["N", 0.1649, 0.6684, 0.0138], ["N", 0.3313, 0.9999, 0.0123], ["N", 0.1656, 0.1646, 0.0136], ["N", 0.3327, 0.502, 0.0139], ["N", 0.4993, 0.8362, 0.0143], ["N", 0.4974, 0.3334, 0.0135], ["N", 0.6649, 0.6688, 0.0132], ["N", 0.833, 0.0016, 0.0137], ["N", 0.6637, 0.1659, 0.0131], ["N", 0.8289, 0.5012, 0.0139], ["N", 0.9967, 0.8308, 0.0136], ["N", 0.9988, 0.3331, 0.0144], ["Ga", 0.1663, 0.6674, 0.0553], ["Ga", 0.333, 1.0, 0.0545], ["Ga", 0.1662, 0.1658, 0.0548], ["Ga", 0.3332, 0.4999, 0.0553], ["Ga", 0.5005, 0.8343, 0.0556], ["Ga", 0.4993, 0.3331, 0.0551], ["Ga", 0.667, 0.6671, 0.0549], ["Ga", 0.8342, 0.0004, 0.0549], ["Ga", 0.6663, 0.1663, 0.0549], ["Ga", 0.8327, 0.5007, 0.0552], ["Ga", 0.9995, 0.8332, 0.0547], ["Ga", 0.0, 0.3331, 0.0554], ["N", 0.0, 0.5, 0.0689], ["N", 0.1667, 0.8333, 0.0689], ["N", 0.0, 0.0, 0.0689], ["N", 0.1667, 0.3333, 0.0689], ["N", 0.3333, 0.6667, 0.0689], ["N", 0.3333, 0.1667, 0.0689], ["N", 0.5, 0.5, 0.0689], ["N", 0.6667, 0.8333, 0.0689], ["N", 0.5, 0.0, 0.0689], ["N", 0.6667, 0.3333, 0.0689], ["N", 0.8333, 0.6667, 0.0689], ["N", 0.8333, 0.1667, 0.0689], ["Ga", 0.0, 0.5, 0.1106], ["Ga", 0.1667, 0.8333, 0.1106], ["Ga", 0.0, 0.0, 0.1106], ["Ga", 0.1667, 0.3333, 0.1106], ["Ga", 0.3333, 0.6667, 0.1106], ["Ga", 0.3333, 0.1667, 0.1106], ["Ga", 0.5, 0.5, 0.1106], ["Ga", 0.6667, 0.8333, 0.1106], ["Ga", 0.5, 0.0, 0.1106], ["Ga", 0.6667, 0.3333, 0.1106], ["Ga", 0.8333, 0.6667, 0.1106], ["Ga", 0.8333, 0.1667, 0.1106], ["N", 0.1667, 0.6667, 0.1242], ["N", 0.3333, 1.0, 0.1242], ["N", 0.1667, 0.1667, 0.1242], ["N", 0.3333, 0.5, 0.1242], ["N", 0.5, 0.8333, 0.1242], ["N", 0.5, 0.3333, 0.1242], ["N", 0.6667, 0.6667, 0.1242], ["N", 0.8333, 1.0, 0.1242], ["N", 0.6667, 0.1667, 0.1242], ["N", 0.8333, 0.5, 0.1242], ["N", 0.0, 0.8333, 0.1242], ["N", 1.0, 0.3333, 0.1242], ["Ga", 0.1667, 0.6667, 0.1658], ["Ga", 0.3333, 1.0, 0.1658], ["Ga", 0.1667, 0.1667, 0.1658], ["Ga", 0.3333, 0.5, 0.1658], ["Ga", 0.5, 0.8333, 0.1658], ["Ga", 0.5, 0.3333, 0.1658], ["Ga", 0.6667, 0.6667, 0.1658], ["Ga", 0.8333, 1.0, 0.1658], ["Ga", 0.6667, 0.1667, 0.1658], ["Ga", 0.8333, 0.5, 0.1658], ["Ga", 0.0, 0.8333, 0.1658], ["Ga", 1.0, 0.3333, 0.1658], ["N", 0.0, 0.5, 0.1795], ["N", 0.1667, 0.8333, 0.1795], ["N", 0.0, 0.0, 0.1795], ["N", 0.1667, 0.3333, 0.1795], ["N", 0.3333, 0.6667, 0.1795], ["N", 0.3333, 0.1667, 0.1795], ["N", 0.5, 0.5, 0.1795], ["N", 0.6667, 0.8333, 0.1795], ["N", 0.5, 0.0, 0.1795], ["N", 0.6667, 0.3333, 0.1795], ["N", 0.8333, 0.6667, 0.1795], ["N", 0.8333, 0.1667, 0.1795], ["Ga", 0.0, 0.5, 0.2211], ["Ga", 0.1667, 0.8333, 0.2211], ["Ga", 0.0, 0.0, 0.2211], ["Ga", 0.1667, 0.3333, 0.2211], ["Ga", 0.3333, 0.6667, 0.2211], ["Ga", 0.3333, 0.1667, 0.2211], ["Ga", 0.5, 0.5, 0.2211], ["Ga", 0.6667, 0.8333, 0.2211], ["Ga", 0.5, 0.0, 0.2211], ["Ga", 0.6667, 0.3333, 0.2211], ["Ga", 0.8333, 0.6667, 0.2211], ["Ga", 0.8333, 0.1667, 0.2211], ["N", 0.1667, 0.6667, 0.2347], ["N", 0.3333, 1.0, 0.2347], ["N", 0.1667, 0.1667, 0.2347], ["N", 0.3333, 0.5, 0.2347], ["N", 0.5, 0.8333, 0.2347], ["N", 0.5, 0.3333, 0.2347], ["N", 0.6667, 0.6667, 0.2347], ["N", 0.8333, 1.0, 0.2347], ["N", 0.6667, 0.1667, 0.2347], ["N", 0.8333, 0.5, 0.2347], ["N", 0.0, 0.8333, 0.2347], ["N", 1.0, 0.3333, 0.2347], ["H", 0.3333, 1.0, 0.2564], ["H", 0.1667, 0.1667, 0.2564], ["H", 0.3333, 0.5, 0.2564], ["H", 0.5, 0.8333, 0.2564], ["H", 0.6667, 0.6667, 0.2564], ["H", 0.6667, 0.1667, 0.2564], ["H", 0.8333, 0.5, 0.2564], ["H", 0.0, 0.8333, 0.2564], ["H", 1.0, 0.3333, 0.2564], ["Zr", 0.1664, 0.127, 0.7243], ["O", 0.65, 0.1772, 0.913], ["O", 0.9652, 0.5845, 0.7969], ["Mg", 0.3135, 0.8359, 0.939], ["O", 0.0836, 0.9498, 0.6963], ["O", 0.1757, 0.4605, 0.7476], ["N", 0.4449, 0.4502, 0.8049], ["O", 0.8427, 0.1894, 0.6366], ["O", 0.6529, 0.8418, 0.9609], ["Zr", 0.897, 0.429, 0.7163], ["O", 0.0062, 0.3547, 0.9148], ["O", 0.9824, 0.1308, 0.7284], ["Zr", 0.9336, 0.1895, 0.8215], ["Mg", 0.7239, 0.1826, 0.7825], ["Zr", 0.102, 0.8148, 0.7304], ["Mg", 0.4844, 0.5617, 0.8874], ["O", 0.8178, 0.2788, 0.818], ["N", 0.6617, 0.329, 0.6389], ["O", 0.5531, 0.8208, 0.8034], ["Mg", 0.5044, 0.0258, 0.8854], ["Mg", 0.0148, 0.349, 0.6538], ["Zr", 0.1423, 0.6285, 0.7775], ["Zr", 0.2529, 0.0156, 0.6701], ["N", 0.501, 0.389, 0.9043], ["N", 0.838, 0.068, 0.7854], ["O", 0.6587, 0.3304, 0.9606], ["Zr", 0.2414, 0.6147, 0.7141], ["O", 0.8046, 0.4823, 0.9136], ["O", 0.3728, 0.6831, 0.6359], ["O", 0.8221, 0.6666, 0.9587], ["O", 0.6475, 0.7088, 0.912], ["N", 0.1819, 0.8259, 0.7711], ["N", 0.1834, 0.8442, 0.6402], ["Mg", 0.8118, 0.8348, 0.9427], ["N", 0.1347, 0.2928, 0.7974], ["O", 0.4307, 0.1587, 0.7899], ["N", 0.0591, 0.6079, 0.7356], ["Zr", 0.1632, 0.774, 0.8743], ["O", 0.108, 0.0354, 0.7652], ["Mg", 0.7147, 0.7148, 0.7278], ["O", 0.5321, 0.5737, 0.7456], ["N", 0.1708, 0.3354, 0.9603], ["O", 0.187, 0.765, 0.692], ["O", 0.4942, 0.9911, 0.9585], ["O", 0.3638, 0.7038, 0.7505], ["O", 0.5441, 0.9743, 0.6328], ["O", 0.8624, 0.5646, 0.6891], ["Mg", 0.6754, 0.0129, 0.9406], ["O", 0.8294, 0.1728, 0.9604], ["Zr", 0.6358, 0.3518, 0.8822], ["Mg", 0.3094, 0.3181, 0.6535], ["N", 0.6834, 0.448, 0.8415], ["Mg", 0.4996, 0.6666, 0.9436], ["N", 0.7405, 0.2, 0.6955], ["Zr", 0.1207, 0.4756, 0.8798], ["N", 0.9882, 0.495, 0.9613], ["O", 0.5721, 0.0444, 0.7508], ["Zr", 0.4739, 0.6355, 0.6678], ["Zr", 0.2618, 0.1886, 0.7892], ["O", 0.3271, 0.5132, 0.9163], ["O", 0.6263, 0.6218, 0.6908], ["N", 0.1765, 0.166, 0.9072], ["Zr", 0.6581, 0.1578, 0.6556], ["Zr", 0.1676, 0.5041, 0.9444], ["O", 0.4473, 0.0474, 0.6758], ["O", 0.8501, 0.0048, 0.8484], ["Mg", 0.5176, 0.1425, 0.7134], ["O", 0.4238, 0.7586, 0.6905], ["Zr", 0.3232, 0.3272, 0.9322], ["Mg", 0.5004, 0.1577, 0.9416], ["Zr", 0.428, 0.745, 0.838], ["Mg", 0.7511, 0.8962, 0.8121], ["Mg", 0.9856, 0.6588, 0.9424], ["N", 0.3114, 0.3047, 0.7484], ["N", 0.5059, 0.4942, 0.6408], ["O", 0.154, 0.8309, 0.9589], ["O", 0.3273, 0.5549, 0.861], ["O", 0.5, 0.5014, 0.9605], ["N", 0.9922, 0.9894, 0.9581], ["Zr", 0.8303, 0.3395, 0.936], ["Mg", 0.3783, 0.846, 0.6582], ["O", 0.8495, 0.6496, 0.6383], ["O", 0.1073, 0.9162, 0.8693], ["O", 0.6069, 0.6881, 0.8515], ["N", 0.4878, 0.1706, 0.8646], ["O", 0.0205, 0.5121, 0.6343], ["Zr", 0.4486, 0.4143, 0.7163], ["Mg", 0.0283, 0.276, 0.7604], ["O", 0.3315, 0.4865, 0.6925], ["O", 0.3089, 0.0336, 0.7268], ["N", 0.0343, 0.5731, 0.8608], ["O", 0.1734, 0.6681, 0.9123], ["Mg", 0.8812, 0.4735, 0.8305], ["N", 0.2747, 0.2009, 0.8358], ["Zr", 0.6792, 0.4909, 0.6638], ["O", 0.2929, 0.147, 0.6359], ["Mg", 0.9624, 0.7525, 0.7855], ["O", 0.907, 0.7789, 0.7445], ["O", 0.5832, 0.3535, 0.7026], ["O", 0.2949, 0.2257, 0.69], ["Mg", 0.3749, 0.9987, 0.7648], ["O", 0.341, 0.1722, 0.9585], ["O", 0.0553, 0.4653, 0.6886], ["Mg", 0.5522, 0.8516, 0.7609], ["Zr", 0.2547, 0.3779, 0.8329], ["Zr", 0.2798, 0.1126, 0.875], ["O", 0.3378, 0.682, 0.9616], ["Zr", 0.6414, 0.5809, 0.8207], ["Mg", 0.1654, 0.0074, 0.9404], ["Zr", 0.7725, 0.1008, 0.7286], ["N", 0.8535, 0.2919, 0.7489], ["O", 0.8336, 0.0154, 0.9105], ["O", 0.1582, 0.3265, 0.6359], ["Mg", 0.4941, 0.2577, 0.8266], ["Mg", 0.9997, 0.1242, 0.8819], ["Mg", 0.9949, 0.1576, 0.9417], ["Zr", 0.0297, 0.6566, 0.6607], ["Mg", 0.6602, 0.5037, 0.939], ["O", 0.7141, 0.8873, 0.7362], ["Mg", 0.8986, 0.9568, 0.7586], ["Zr", 0.3553, 0.5104, 0.7713], ["N", 0.068, 0.2998, 0.8569], ["Zr", 0.709, 0.8652, 0.8806], ["O", 0.28, 0.5899, 0.8049], ["O", 0.3082, 0.8276, 0.8448], ["O", 0.3225, 0.9702, 0.9076], ["O", 0.8, 0.7542, 0.8013], ["N", 0.5385, 0.8697, 0.876]]}, "definitions": "The barrier for holes is the channel's valence edge less the insulator's, and that for electrons is the insulator's conduction edge less the channel's. By our own rule, the glass's valence edge passes over one filled level for every 20 anions, which in oxides usually puts it 0.2 to 0.7 eV under the highest, and with nitrogen can put it further. Its conduction edge passes over up to as many empty levels that are spread over fewer than ten atoms.", "run_times": ["r²SCAN and HSE06 on the channel's crystal (4 atoms): 11 s on 16 vCPUs (Intel Xeon).", "melt, quench and vibrations of the glass with PET-MAD, 6 runs (115 atoms): 2,137 to 2,238 s each on 4 vCPUs (AMD EPYC).", "r²SCAN relaxation of the glass in the DFT code, 6 runs (115 atoms): 210 to 1,038 s each on 16 vCPUs (AMD EPYC, Intel Xeon).", "levels of the glass in the DFT code, once with HSE06 and twice with dielectric-dependent PBE0, 6 runs (115 atoms): 276 to 487 s each on 16 vCPUs (AMD EPYC, Intel Xeon).", "melt and quench of the insulator on the channel with PET-MAD, 10 runs (296 atoms): 733 to 1,721 s each on 16 vCPUs (AMD EPYC, Intel Xeon).", "r²SCAN relaxation of the stack in the DFT code, 10 runs (386 atoms): 341 to 924 s each on 16 vCPUs (AMD EPYC, Intel Xeon)."]}